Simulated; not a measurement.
{"formula": "Fe3PdN", "space_group": "Pm-3m", "property": "plasma frequency and Fermi velocity", "method": {"name": "r²SCAN", "program": "The DFT code and BoltzTraP2 26.3.1", "known_error": "In our tests on 28 metals, its plasma frequencies missed the measured ones by 13% in the median and were mostly too high, most of all in the magnets Fe and FeSn, at 1.7 and 2.6 times the measured."}, "notes": ["BoltzTraP2 interpolated the bands from 330 irreducible k-points. The sums over the Fermi surface are at 300 K, without spin–orbit coupling. The plasma frequency is Drude's, unscreened. All electrons are taken to have one mean free path λ, which isn't calculated. Correlations that make electrons heavier are left out.", "These are the figures of the magnetic order that is given, and can change much with that order.", "The remaining notes are on the crystal's structure and ground state.", "r²SCAN can give a metal moments that are too large, or that the real one lacks, and can choose the wrong order."], "values": {"plasma_frequency_eV": 3.47, "rms_fermi_velocity_1e5_m_per_s": 2.84, "resistivity_times_mean_free_path_1e-16_ohm_m2": 12.5, "spin_polarisation_of_current_percent": -31}, "structure": {"cell": {"a": 3.846}, "sites": [["Fe", "3c", 0, 0.5, 0.5], ["Pd", "1a", 0, 0, 0], ["N", "1b", 0.5, 0.5, 0.5]], "relaxed_in": "r²SCAN", "starting_structure": "a calculated one from the Materials Project"}, "ground_state": {"method": "r²SCAN", "program": "dft", "energy_above_hull_meV_per_atom": 0, "magnetic_order": "ferromagnetic"}, "notes_on_the_results": {"notes": ["The mean plasma frequency is 2.04 eV for the majority spin and 2.81 eV for the minority spin, which add in squares. In these sums the two spins have 0.07 and 0.59 states per eV and atom, with root-mean-square velocities of 5.27 and 2.42 × 10⁵ m/s. With one relaxation time, the current's spin polarisation is 31%, in favour of the minority spin."]}, "run_times": {"this_property": ["r²SCAN single point with band energies, 5 runs (5 atoms, 1,458 k-points, spin-polarised): from 18 s (bands at 140 k-points) to 27 s (bands at 320 k-points) on 4 vCPUs, summing to 2.0 min.", "BoltzTraP2, band interpolation and Boltzmann transport, 3 runs (5 atoms): from 6 s (8 bands, 60 irreducible k-points) to 10 s (9 bands, 330 irreducible k-points) on 4 vCPUs (AMD EPYC), summing to 23 s.", "Together these used 9.5 vCPU-minutes."]}}